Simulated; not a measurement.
{"capacitor": "A film of polar (Pca2₁) Hf₀.₅Zr₀.₅O₂ (001), 8 cation planes thick, at the polar bulk's lattice, between W(110) electrodes, with Ta in place of all the outermost cations and 1/2 O added for each outermost cation at the top face", "model": "It's a periodic stack at 0 K, which starts as one domain with abrupt, coherent interfaces, though the search may move their outermost anions. One slab of the electrode joins the film's top to the next image's bottom, which shorts the capacitor. The cell's area is 79.2 Å², each plane has 6 of the film's cations, and the electrodes are strained onto it. The alloy is one ordered arrangement, with the same composition in every layer, so its gap can differ from a random alloy's. Unless a change is named, the film starts stoichiometric, with each face ending in half of a plane of O, one for each outermost cation. Polarisation is counted from the cubic fluorite's, with every O kept between its two planes of cations.", "method": "Plane-wave PAW DFT in VASP 6.6.1 at 520 eV, with 2 irreducible k-points, Gaussian smearing of 0.15 eV and no spin. For each face the learned potential PET-MAD proposed structures, from a basin-hopping search of the registry and the outermost atoms' places, at one orientation of the electrode. Where it found several low ones, they were ranked by three DFT steps each, in a film of 6 cation planes whose middle was held as in the bulk. The whole stack's atoms and its third cell vector were then relaxed in r²SCAN+rVV10, with PET-MAD proposing the steps. Every other method is a single point on that structure. A barrier is the distance from the Fermi level to the film's band edge, extrapolated to its outermost cations along the straight line of the electrostatic potential at its middle's atoms, whose slope is the field. In a polar (001) fluorite that line is fitted with a tail from each face, which falls to 31% a plane, so its field is the one that the middle would have without the faces' distortions. r²SCAN+rVV10's edges are those of a crystal that repeats the film's middle, on a Γ-centred mesh and without spin–orbit coupling. Each other method's edges are those, moved by its difference from r²SCAN+rVV10 in the bulk. r²SCAN+rVV10, PBEsol, LDA and RPBE, whose gaps are too small, are each self-consistent in the whole stack, as is TASK, whose gap is wider. The values with HSE06's edges keep r²SCAN+rVV10's potential and Fermi level in the stack. The polarisation is the Berry phase of the crystal that repeats the middle, and the displacement field adds the electrons' response to the film's field, by PBEsol's optical permittivity. A layer's offset is null where it lacks a fifth or more of the bulk's anions. A contact is a pair within 1.2 times the sum of its covalent radii, and isn't a bond where anions lie between two metals.", "known_errors": "These ideal interfaces miss our marks against measured ones, which are rough, oxidised and full of defects. Our 52 barriers with HSE06's edges are a mean of 0.6 eV (28%) off, counting three that we couldn't calculate as wholly wrong, and their changes between electrodes 0.47 eV (94%), with 71% of signs right. In GaN the Fermi level always came out too near the valence band, by up to 1.2 eV. In our own tests, HSE06 in the whole stack differed from its edges alone by a mean of 0.15 eV, and by up to 0.7 (25%). An electrode twice as thick moved two stacks' barriers by up to 0.07 eV (3%), and Quantum ESPRESSO matched VASP's PBEsol barriers to a mean of 0.01 eV (under 1%). The barriers' changes on switching also miss our mark. Eight are a mean of 0.7 eV (130%) from measured ones, which is worse than guessing no change. SrRuO₃'s screening length on BaTiO₃ is 2.1 and 3.4 times two measured ones. An electrode twice as thick moved two stacks' changes by 0.05 eV (14 and 10%). The four built-in voltages that we checked against measurements were a mean of 1.3 V (about 190%) off, and two had the wrong sign. These energies have no measured values to be checked against. Faces of nearly the same energy can have very different barriers, and the search can miss a lower one. Between HfO₂, Hf₀.₅Zr₀.₅O₂ and ZrO₂ on one electrode, beyond the usual shift between those films, 30% of the barriers differed by over 0.25 eV (14% of their mean), and the worst by 2.5 eV, which can reverse the change on switching. So such a difference may come from the face that was found, and not from the film or electrode.", "numerical_checks": {"polarised_upwards": "The relaxation took 6 DFT points, and left a largest force of 0.029 eV/Å. With the faces' tails fitted, r²SCAN+rVV10's voltage across the film, as the top's barrier less the bottom's, is -0.19 V, where a plain line gives -0.34. A single point with spin ended with no moment over 0.05 µB. A finer k-mesh moves PBEsol's barriers by up to 0.016 eV (0.4% of its gap), and the voltage across the film from -0.162 to -0.182 V (by 12%).", "polarised_downwards": "The relaxation took 7 DFT points, and left a largest force of 0.031 eV/Å. With the faces' tails fitted, r²SCAN+rVV10's voltage across the film, as the top's barrier less the bottom's, is 0.01 V, where a plain line gives -0.02. A single point with spin ended with no moment over 0.05 µB. A finer k-mesh moves PBEsol's barriers by up to 0.016 eV (0.4% of its gap), and the voltage across the film from 0.013 to 0.003 V."}, "the_film's_bulk": {"lattice": "stress-free", "atoms_in_its_cell": 12, "that_cell's_r²SCAN+rVV10_edges_A": [5.245, 5.035, 5.057], "angles_deg": [90.0, 90.0, 90.0], "gaps_eV": {"r²SCAN+rVV10": 4.59, "PBEsol": 4.03, "LDA": 3.97, "RPBE": 4.14, "TASK": 5.33, "HSE06": 5.75}, "the_polar_phase's_r²SCAN+rVV10_polarisation_across_the_film_uC_per_cm2": 54.7, "its_PBEsol_optical_permittivity": 5.22}, "the_electrodes": {"crystal": "bcc W", "face": "W(110)", "r²SCAN+rVV10_bulk_a_b_c_A": [3.153, 3.153, 3.153], "principal_strains_to_fit_the_film_percent": [2.1, 0.3], "atomic_planes": 5, "atoms_in_its_first_plane": {"W": 11}}, "on_switching": {"about": "Each polarity has its own lowest interfaces, so these include any change in their bonding or registry, which a real electrode may not follow. The effective screening length is ε₀ times the barrier's change over the displacement field's, and is negative where that bonding outweighs the imperfect screening.", "the_bottom_electrode": {"electron_barrier_with_the_polarisation_pointing_away_less_towards_it_eV": {"r²SCAN+rVV10": -0.54, "PBEsol": -0.48, "LDA": -0.47, "RPBE": -0.5, "TASK": -0.59, "the_methods_agree_in_sign": "yes", "PBEsol_on_a_finer_k-mesh": -0.48}, "r²SCAN+rVV10_effective_screening_length_A": -0.045}, "the_top_electrode": {"electron_barrier_with_the_polarisation_pointing_away_less_towards_it_eV": {"r²SCAN+rVV10": 0.74, "PBEsol": 0.66, "LDA": 0.65, "RPBE": 0.67, "TASK": 0.8, "the_methods_agree_in_sign": "yes", "PBEsol_on_a_finer_k-mesh": 0.67}, "r²SCAN+rVV10_effective_screening_length_A": 0.061}, "built-in_voltage_as_the_top's_electron_barrier_less_the_bottom's_interpolated_to_no_displacement_field_V": {"r²SCAN+rVV10": -0.1, "PBEsol": -0.08, "LDA": -0.05, "RPBE": -0.1, "TASK": -0.09, "the_methods_agree_in_sign": "too close to tell"}, "mean_of_the_two_electron_barriers_upwards_less_downwards_eV": {"r²SCAN+rVV10": -0.64, "PBEsol": -0.57, "LDA": -0.56, "RPBE": -0.58, "TASK": -0.69, "the_methods_agree_in_sign": "yes"}, "energy_polarised_upwards_less_downwards_J_per_m2": {"r²SCAN+rVV10": -0.38, "PBEsol": -0.35, "LDA": -0.42, "RPBE": -0.16, "the_methods_agree_in_sign": "yes", "PBEsol_on_a_finer_k-mesh": -0.35}, "r²SCAN+rVV10_voltage_on_the_top_electrode_that_would_make_both_equally_stable_to_first_order_V": 0.35}, "what_the_change_does": {"about": "These are against the same capacitor with no change. The changed face was searched afresh, so they include any change in its reconstruction or registry, which can outweigh a small change's own effect.", "without_the_change": "It stays polar, with 107% of the bulk's polarisation across its middle.", "polarised_upwards": {"outcome": "It stays polar, with 96% of the bulk's polarisation across its middle.", "shift_of_the_top's_electron_barrier_eV": {"r²SCAN+rVV10": -0.74, "PBEsol": -0.65, "LDA": -0.61, "RPBE": -0.69, "TASK": -0.78, "the_methods_agree_in_sign": "yes"}}, "polarised_downwards": {"outcome": "It stays polar, with 100% of the bulk's polarisation across its middle.", "shift_of_the_top's_electron_barrier_eV": {"r²SCAN+rVV10": 0.48, "PBEsol": 0.45, "LDA": 0.47, "RPBE": 0.43, "TASK": 0.53, "the_methods_agree_in_sign": "yes"}}}, "polarised_upwards": {"outcome": "It stays polar, with 96% of the bulk's polarisation across its middle.", "between_the_outermost_cation_planes_A": 17.67, "barriers_at_the_bottom_and_top_eV": {"HSE06's edges on r²SCAN+rVV10's line-up": {"for_electrons": [1.92, 1.73], "for_holes": [3.85, 4.04]}, "r²SCAN+rVV10": {"for_electrons": [1.5, 1.3], "for_holes": [3.11, 3.31]}, "PBEsol": {"for_electrons": [1.26, 1.1], "for_holes": [2.78, 2.95]}, "LDA": {"for_electrons": [1.21, 1.07], "for_holes": [2.78, 2.92]}, "RPBE": {"for_electrons": [1.32, 1.13], "for_holes": [2.84, 3.02]}, "TASK": {"for_electrons": [1.81, 1.62], "for_holes": [3.53, 3.73]}, "PBEsol_on_a_finer_k-mesh": {"for_electrons": [1.27, 1.09], "for_holes": [2.77, 2.95]}}, "upward_field_in_the_film_MV_per_cm": {"r²SCAN+rVV10": -1.1, "PBEsol": -0.9, "LDA": -0.8, "RPBE": -1.1, "TASK": -1.1}, "r²SCAN+rVV10_in_the_middle": {"upward_polarisation_of_its_structure_at_no_field_uC_per_cm2": 52.7, "upward_displacement_field_uC_per_cm2": 52.2, "strain_across_the_film_percent": 0.0}, "r²SCAN+rVV10_cation_planes_from_the_bottom": {"height_A": [0.0, 2.5, 5.04, 7.57, 10.1, 12.63, 15.14, 17.67], "cations'_offset_above_their_layer's_anions_A": [null, 0.26, 0.28, 0.28, 0.28, 0.29, 0.29, 0.42], "that_offset_in_the_bulk_A": [0.29, 0.29, 0.29, 0.29, 0.29, 0.29, 0.29, 0.29], "states_at_the_Fermi_level_per_eV_and_cation": [0.12, 0.0073, 0.00041, 4.1e-05, 8.7e-05, 0.00093, 0.015, 0.25], "cations'_mean_Bader_charge_e": [2.43, 2.67, 2.67, 2.67, 2.67, 2.67, 2.66, 2.43]}, "r²SCAN+rVV10_interfaces": {"bottom": {"outermost_cations_to_the_electrode's_first_plane_A": 2.78, "that_plane's_buckling_A": 0.23, "outermost_non-metals'_heights_beyond_those_cations_A": {"O": [1.11, 1.18, 1.21, 1.35, 1.37, 1.48]}, "contacts_from_the_film_to_the_electrode": [{"pair": "O–W", "per_nm2": 18.9, "shortest_and_mean_A": [2.07, 2.18]}, {"pair": "Zr–W", "per_nm2": 13.9, "shortest_and_mean_A": [2.94, 3.4]}, {"pair": "Hf–W", "per_nm2": 15.1, "shortest_and_mean_A": [2.94, 3.51]}], "Bader_charge_of_the_electrode's_nearer_half_e_per_nm2": 3.14, "outermost_non-metals'_mean_Bader_charges_e": {"O": -1.26}, "search": "PET-MAD relaxed 192 structures, and DFT tried 4. In J/m² over the chosen one they had 0.00, 0.04, 0.20, 0.16 in r²SCAN+rVV10, roughly, and 0.00, 0.04, 0.13, 0.14 on PET-MAD."}, "top": {"outermost_cations_to_the_electrode's_first_plane_A": 2.56, "that_plane's_buckling_A": 0.38, "outermost_non-metals'_heights_beyond_those_cations_A": {"O": [0.21, 0.26, 0.42, 0.46, 0.46, 0.7, 0.76, 0.99, 1.0]}, "contacts_from_the_film_to_the_electrode": [{"pair": "O–W", "per_nm2": 15.1, "shortest_and_mean_A": [2.0, 2.17]}, {"pair": "Ta–W", "per_nm2": 29.0, "shortest_and_mean_A": [2.67, 3.26]}], "Bader_charge_of_the_electrode's_nearer_half_e_per_nm2": 2.88, "outermost_non-metals'_mean_Bader_charges_e": {"O": -1.21}, "search": "PET-MAD relaxed 192 structures, and DFT tried 4. In J/m² over the chosen one they had 0.00, 0.03, 0.01, 0.13 in r²SCAN+rVV10, roughly, and 0.00, 0.08, 0.10, 0.13 on PET-MAD."}}, "r²SCAN+rVV10_structure": {"formula": "O99Hf21Zr21Ta6W55", "cell_A": [[5.245, 0.0, 0.0], [0.005, 15.105, 0.0], [-2.536, 2.146, 31.787]], "only_these_atoms_are_printed": "those from 0.7 Å inside the outermost cations' planes to 3.7 Å outside", "atoms_x_y_z_A": "W 3.41 3.07 -2.90; W 2.11 11.36 -2.90; W 0.65 4.58 -2.89; W 3.88 0.50 -2.84; W 4.93 10.06 -2.83; W 2.44 8.53 -2.74; W 0.98 1.78 -2.72; W 1.54 14.25 -2.72; W 2.98 5.83 -2.71; W 0.01 7.16 -2.69; W 4.41 12.68 -2.67; O 1.35 10.00 -1.48; O 4.18 8.73 -1.37; O 3.35 14.21 -1.35; O 0.67 3.35 -1.21; O 3.28 4.25 -1.18; O 0.57 13.38 -1.11; Zr 2.43 12.67 -0.05; Hf 5.03 4.92 -0.04; Zr 2.40 2.61 -0.03; Hf 5.06 15.05 0.00; Zr 2.54 7.54 0.02; Hf 5.11 10.03 0.10; O 0.77 6.61 0.65; O 3.40 11.01 0.69; Ta 2.81 4.96 17.52; Ta 0.24 2.64 17.59; Ta 2.85 10.04 17.65; Ta 0.16 7.67 17.67; Ta 0.26 12.72 17.76; Ta 2.98 14.91 17.82; O 2.05 11.82 17.88; O 4.72 10.91 17.92; O 1.21 6.06 18.08; O 3.76 6.60 18.12; O 4.17 1.30 18.13; O 1.54 1.20 18.36; O 4.29 4.04 18.42; O 1.58 8.77 18.66; O 1.57 3.73 18.66; W 2.22 12.21 20.02; W 1.11 5.41 20.13; W 5.04 10.89 20.15; W 1.70 14.91 20.16; W 4.56 13.58 20.16; W 3.46 6.67 20.22; W 1.46 2.45 20.27; W 4.22 1.20 20.27; W 2.83 9.42 20.30; W 3.91 3.92 20.38; W 0.51 8.05 20.40"}}, "polarised_downwards": {"outcome": "It stays polar, with 100% of the bulk's polarisation across its middle.", "between_the_outermost_cation_planes_A": 17.88, "barriers_at_the_bottom_and_top_eV": {"HSE06's edges on r²SCAN+rVV10's line-up": {"for_electrons": [2.46, 2.46], "for_holes": [3.36, 3.35]}, "r²SCAN+rVV10": {"for_electrons": [2.03, 2.04], "for_holes": [2.62, 2.61]}, "PBEsol": {"for_electrons": [1.74, 1.75], "for_holes": [2.35, 2.33]}, "LDA": {"for_electrons": [1.68, 1.72], "for_holes": [2.35, 2.31]}, "RPBE": {"for_electrons": [1.82, 1.8], "for_holes": [2.38, 2.4]}, "TASK": {"for_electrons": [2.4, 2.41], "for_holes": [2.99, 2.97]}, "PBEsol_on_a_finer_k-mesh": {"for_electrons": [1.75, 1.76], "for_holes": [2.33, 2.33]}}, "upward_field_in_the_film_MV_per_cm": {"r²SCAN+rVV10": 0.0, "PBEsol": 0.1, "LDA": 0.2, "RPBE": -0.1, "TASK": 0.1}, "r²SCAN+rVV10_in_the_middle": {"upward_polarisation_of_its_structure_at_no_field_uC_per_cm2": -54.6, "upward_displacement_field_uC_per_cm2": -54.5, "strain_across_the_film_percent": -0.1}, "r²SCAN+rVV10_cation_planes_from_the_bottom": {"height_A": [0.0, 2.49, 5.01, 7.53, 10.05, 12.59, 15.12, 17.88], "cations'_offset_above_their_layer's_anions_A": [null, -0.3, -0.3, -0.29, -0.29, -0.28, -0.26, 0.09], "that_offset_in_the_bulk_A": [-0.29, -0.29, -0.29, -0.29, -0.29, -0.29, -0.29, -0.29], "states_at_the_Fermi_level_per_eV_and_cation": [0.22, 0.0092, 0.00067, 5.6e-05, 2e-05, 0.00024, 0.0066, 0.16], "nearest_phase_of_each_pair_of_neighbouring_layers": ["polar downwards", "polar downwards", "polar downwards", "polar downwards", "polar downwards", "polar downwards", "polar downwards, but distorted"], "cations'_mean_Bader_charge_e": [2.3, 2.66, 2.67, 2.67, 2.67, 2.67, 2.67, 2.58]}, "r²SCAN+rVV10_interfaces": {"bottom": {"outermost_cations_to_the_electrode's_first_plane_A": 2.57, "that_plane's_buckling_A": 0.32, "outermost_non-metals'_heights_beyond_those_cations_A": {"O": [0.33, 0.37, 0.44, 0.46, 0.53, 0.92]}, "contacts_from_the_film_to_the_electrode": [{"pair": "O–W", "per_nm2": 8.8, "shortest_and_mean_A": [2.02, 2.09]}, {"pair": "Zr–W", "per_nm2": 15.1, "shortest_and_mean_A": [2.83, 3.27]}, {"pair": "Hf–W", "per_nm2": 15.1, "shortest_and_mean_A": [2.86, 3.31]}], "Bader_charge_of_the_electrode's_nearer_half_e_per_nm2": -0.03, "outermost_non-metals'_mean_Bader_charges_e": {"O": -1.26}, "search": "PET-MAD relaxed 192 structures, and DFT tried 4. In J/m² over the chosen one they had 0.00, 0.08, 0.11, 0.12 in r²SCAN+rVV10, roughly, and 0.00, 0.07, 0.09, 0.11 on PET-MAD."}, "top": {"outermost_cations_to_the_electrode's_first_plane_A": 2.78, "that_plane's_buckling_A": 0.32, "outermost_non-metals'_heights_beyond_those_cations_A": {"O": [0.71, 0.94, 0.95, 0.99, 1.05, 1.09, 1.14, 1.18, 1.44]}, "contacts_from_the_film_to_the_electrode": [{"pair": "O–W", "per_nm2": 21.5, "shortest_and_mean_A": [2.0, 2.17]}, {"pair": "Ta–W", "per_nm2": 25.2, "shortest_and_mean_A": [2.65, 3.35]}], "the_film_is_reconstructed_here": "Its outermost cations lie up to 1.2 Å from the bulk's sites, and its atoms under the outermost cations lie up to 0.8 Å from the bulk's sites.", "Bader_charge_of_the_electrode's_nearer_half_e_per_nm2": 5.0, "outermost_non-metals'_mean_Bader_charges_e": {"O": -1.21}, "search": "PET-MAD relaxed 192 structures, and DFT tried 4. In J/m² over the chosen one they had 0.00, 0.10, 0.08, 0.10 in r²SCAN+rVV10, roughly, and 0.00, 0.02, 0.07, 0.11 on PET-MAD."}}, "r²SCAN+rVV10_structure": {"formula": "O99Ta6Hf21Zr21W55", "cell_A": [[5.245, 0.0, 0.0], [0.005, 15.105, 0.0], [-0.491, -6.875, 32.023]], "only_these_atoms_are_printed": "those from 0.7 Å inside the outermost cations' planes to 3.7 Å outside", "atoms_x_y_z_A": "W 2.63 5.59 -2.74; W 4.96 6.93 -2.74; W 1.57 11.08 -2.61; W 0.76 1.46 -2.61; W 3.68 0.10 -2.60; W 1.16 13.81 -2.58; W 3.90 12.43 -2.57; W 2.02 8.27 -2.47; W 4.50 9.72 -2.44; W 0.32 4.28 -2.44; W 3.09 2.81 -2.42; O 3.75 13.84 -0.92; O 1.11 13.91 -0.53; O 1.88 8.27 -0.46; O 4.46 9.43 -0.44; O 0.48 4.28 -0.37; O 3.09 3.02 -0.33; Zr 2.39 0.26 -0.08; Zr 2.53 10.15 0.00; Hf 5.05 2.41 0.00; Zr 2.46 4.95 0.01; Hf 5.10 12.47 0.02; Hf 5.20 7.59 0.05; Ta 0.24 4.96 17.55; Ta 5.08 10.37 17.63; Ta 3.32 7.67 17.76; Ta 2.91 2.78 17.89; Ta 0.55 15.05 18.10; Ta 3.26 13.33 18.35; O 1.63 1.56 18.59; O 4.31 1.48 18.82; O 1.47 4.27 18.83; O 4.94 6.45 18.87; O 4.01 4.16 18.93; O 4.06 11.60 18.97; O 1.20 10.41 19.02; O 4.04 9.06 19.06; O 2.38 6.89 19.32; W 4.38 0.05 20.50; W 3.77 5.52 20.55; W 2.44 11.18 20.57; W 4.10 2.77 20.60; W 1.99 13.85 20.62; W 1.64 1.47 20.67; W 0.72 6.98 20.67; W 0.24 9.58 20.69; W 4.88 12.52 20.72; W 1.23 4.10 20.82; W 3.08 8.29 20.82"}}, "run_times": ["r²SCAN+rVV10 relaxation of the film's bulk crystal in VASP (12 atoms): 974 s on 32 vCPUs (AMD EPYC).", "r²SCAN+rVV10, PBEsol, LDA, RPBE, TASK band edges of the film's bulk crystal in VASP (12 atoms): 110 s on 32 vCPUs (AMD EPYC).", "HSE06 band edges of the film's bulk crystal in VASP (12 atoms): 2,856 s on 32 vCPUs (AMD EPYC).", "r²SCAN+rVV10 Berry phases and PBEsol optical permittivity of the film's bulk crystal in VASP (12 atoms): 1,084 s on 32 vCPUs (AMD EPYC).", "r²SCAN+rVV10 relaxation of an electrode's bulk crystal in VASP (2 atoms): 181 s on 16 vCPUs (AMD EPYC).", "search for an interface's structure with the learned potential PET-MAD, 4 runs (127 to 130 atoms): 578 to 1,039 s each on 32 vCPUs (AMD EPYC, Intel Xeon).", "first relaxation of a capacitor with the learned potential PET-MAD, 18 runs (163 to 202 atoms): 20 to 77 s each on 8 vCPUs (AMD EPYC).", "r²SCAN+rVV10 relaxation of a capacitor in VASP, with steps from PET-MAD, 18 runs (163 to 202 atoms): 1,349 to 5,644 s each on 32 vCPUs (AMD EPYC, Intel Xeon).", "r²SCAN+rVV10 single point of a capacitor in VASP, with Bader charges by critic2, 3 runs (199 to 202 atoms): 1,629 to 2,313 s each on 32 vCPUs (AMD EPYC, Intel Xeon).", "PBEsol, LDA, RPBE single points of a capacitor in VASP, 3 runs (199 to 202 atoms): 1,618 to 2,342 s each on 32 vCPUs (AMD EPYC).", "PBEsol single point of a capacitor in VASP, 3 runs (199 to 202 atoms): 1,685 to 2,415 s each on 32 vCPUs (AMD EPYC).", "r²SCAN+rVV10 single point of a capacitor with spin in VASP, 3 runs (199 to 202 atoms): 2,469 to 6,350 s each on 32 vCPUs (AMD EPYC, Intel Xeon).", "TASK single point of a capacitor in VASP, 3 runs (199 to 202 atoms): 1,376 to 2,053 s each on 32 vCPUs (AMD EPYC, Intel Xeon).", "r²SCAN+rVV10 band edges and Berry phase of a crystal that repeats the film's middle in VASP, 3 runs (12 atoms): 72 to 166 s each on 32 vCPUs (AMD EPYC, Intel Xeon).", "tighter r²SCAN+rVV10 single point of a capacitor with spin in VASP (199 atoms): 4,264 s on 32 vCPUs (AMD EPYC)."]}